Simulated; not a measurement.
{"formula": "Bi2Mo3O12", "space_group": "P2_1/c", "property": "permittivity and refractive index", "units": {}, "notes": ["The starting structure is a calculated one from the Materials Project, with 68 atoms in the primitive cell.", "The ground states with a U are in PBE+U (U = 4.38 eV on Mo).", "A method without structure_from relaxed the crystal itself. Its time sums all of its runs on this crystal, with any search of magnetic orders. A method with structure_from starts from that ground state, whose runs its time leaves out, and so does one with relaxed_again_from, which then relaxes the crystal by its own method. Runs on elements and free atoms, which many crystals share, are mostly left out too. Machines differ, so like runs' times can differ severalfold. K-points are counted before symmetry."], "notes_on_several_methods": [{"methods": ["B3LYP", "HSE06", "HSE06+D3", "HSEsol", "PBE0", "r²SCANh"], "note": "The force constants come from a coarser k-mesh than usual, and are corrected by the change that r²SCAN shows between the two."}, {"methods": ["B3LYP", "HSE06", "HSE06+D3", "HSEsol", "PBE0", "r²SCAN0", "r²SCANh"], "note": "Those differ slightly, which adds to the error of any difference between the runs, and can by itself fail a check."}], "caution": "Some of these results are doubtful; see the notes after them.", "calculated": {"the local density approximation": [{"method": "LDA", "program": "dft", "structure_from": "LDA", "calculation": "the dielectric response", "qualified_as": {"refractive index": "of the electrons alone, at long wavelengths", "birefringence": "of the electrons alone, at long wavelengths; in size"}, "caution": "Some of these results are doubtful; see the notes after them.", "values": {"static permittivity": 26.4, "electronic permittivity": 6.04, "refractive index": 2.46, "birefringence": 0.148}, "details": {"static permittivity": "a mean over directions, with 34.1 along a, 23.3 across it in the plane of a and b, and 21.9 normal to that of the calculated P2_1/c cell", "electronic permittivity": "a mean over directions, with 6.48 along a, 5.76 across it in the plane of a and b, and 5.88 normal to that of the calculated P2_1/c cell", "refractive index": "a mean over directions, with 2.55 along a, 2.4 across it in the plane of a and b, and 2.42 normal to that of the calculated P2_1/c cell"}, "vCPU_hours": 2.5, "longest_run": "LDA DFPT Γ-point phonons, permittivity and Born charges with their ground state (68 atoms, 20 k-points, further k-points of its own for the field's response): 9.2 min on 16 vCPUs (AMD EPYC)", "notes_on_the_results": {"notes": ["The k-mesh may be coarse for the vibrations. It wasn't refined further, since a small error in their forces would change the static permittivity by under 4%."]}}], "GGAs": [{"method": "BLYP", "program": "dft", "structure_from": "BLYP", "calculation": "the dielectric response", "qualified_as": {"refractive index": "of the electrons alone, at long wavelengths", "birefringence": "of the electrons alone, at long wavelengths; in size"}, "caution": "Some of these results are doubtful; see the notes after them.", "values": {"electronic permittivity": 4.71, "refractive index": 2.17, "birefringence": 0.122}, "details": {"electronic permittivity": "a mean over directions, with 4.9 along a, 4.42 across it in the plane of a and b, and 4.81 normal to that of the calculated P2_1/c cell", "refractive index": "a mean over directions, with 2.21 along a, 2.1 across it in the plane of a and b, and 2.19 normal to that of the calculated P2_1/c cell"}, "vCPU_hours": 2.4, "longest_run": "BLYP DFPT Γ-point phonons, permittivity and Born charges with their ground state (68 atoms, 20 k-points, further k-points of its own for the field's response): 9.2 min on 16 vCPUs (AMD EPYC)", "notes_on_the_results": {"notes": ["The static permittivity is too unsure to count as a result. A polar vibration, at 19 cm⁻¹, is too near zero to tell whether the crystal would distort, since for such a vibration a real frequency under 20 cm⁻¹ can't be told from an imaginary one."]}}, {"method": "PBE", "program": "dft", "structure_from": "PBE", "calculation": "the dielectric response", "qualified_as": {"refractive index": "of the electrons alone, at long wavelengths", "birefringence": "of the electrons alone, at long wavelengths; in size"}, "caution": "Some of these results are doubtful; see the notes after them.", "values": {"static permittivity": 39.2, "electronic permittivity": 5.06, "refractive index": 2.25, "birefringence": 0.119}, "details": {"static permittivity": "a mean over directions, with 36.9 along a, 36.7 across it in the plane of a and b, and 44.1 normal to that of the calculated P2_1/c cell", "electronic permittivity": "a mean over directions, with 5.25 along a, 4.78 across it in the plane of a and b, and 5.14 normal to that of the calculated P2_1/c cell", "refractive index": "a mean over directions, with 2.29 along a, 2.19 across it in the plane of a and b, and 2.27 normal to that of the calculated P2_1/c cell"}, "vCPU_hours": 47, "longest_run": "PBE DFPT Γ-point phonons, permittivity and Born charges with their ground state (68 atoms, 20 k-points, 256-point k-mesh for the field's response in a reduced basis): 89 min on 32 vCPUs (AMD EPYC)"}, {"method": "PBEsol", "program": "dft", "structure_from": "PBEsol", "calculation": "the dielectric response", "qualified_as": {"refractive index": "of the electrons alone, at long wavelengths", "birefringence": "of the electrons alone, at long wavelengths; in size"}, "caution": "Some of these results are doubtful; see the notes after them.", "values": {"static permittivity": 27.0, "electronic permittivity": 5.72, "refractive index": 2.39, "birefringence": 0.159}, "details": {"static permittivity": "a mean over directions, with 36.3 along a, 23.3 across it in the plane of a and b, and 21.4 normal to that of the calculated P2_1/c cell", "electronic permittivity": "a mean over directions, with 6.18 along a, 5.41 across it in the plane of a and b, and 5.57 normal to that of the calculated P2_1/c cell", "refractive index": "a mean over directions, with 2.49 along a, 2.33 across it in the plane of a and b, and 2.36 normal to that of the calculated P2_1/c cell"}, "vCPU_hours": 2.1, "longest_run": "PBEsol DFPT Γ-point phonons, permittivity and Born charges with their ground state (68 atoms, 20 k-points, further k-points of its own for the field's response): 8.0 min on 16 vCPUs (AMD EPYC)", "notes_on_the_results": {"notes": ["The k-mesh may be coarse for the vibrations. It wasn't refined further, since a small error in their forces would change the static permittivity by under 4%."]}}, {"method": "revPBE", "program": "dft", "structure_from": "revPBE", "calculation": "the dielectric response", "qualified_as": {"refractive index": "of the electrons alone, at long wavelengths", "birefringence": "of the electrons alone, at long wavelengths; in size"}, "caution": "Some of these results are doubtful; see the notes after them.", "values": {"electronic permittivity": 3.37, "refractive index": 1.83, "birefringence": 0.103}, "details": {"electronic permittivity": "a mean over directions, with 3.44 along a, 3.51 along b and 3.14 along c of the calculated Pccn cell", "refractive index": "a mean over directions, with 1.86 along a, 1.87 along b and 1.77 along c of the calculated Pccn cell"}, "vCPU_hours": 2.1, "longest_run": "revPBE DFPT Γ-point phonons, permittivity and Born charges with their ground state (68 atoms, 12 k-points, further k-points of its own for the field's response): 8.1 min on 16 vCPUs (AMD EPYC)", "notes_on_the_results": {"notes": ["Its relaxed structure has space group Pccn.", "The static permittivity is too unsure to count as a result. A polar vibration, at 17 cm⁻¹, is too near zero to tell whether the crystal would distort, since for such a vibration a real frequency under 25 cm⁻¹ can't be told from an imaginary one."]}}, {"method": "RPBE", "program": "dft", "structure_from": "RPBE", "calculation": "the dielectric response", "qualified_as": {"refractive index": "of the electrons alone, at long wavelengths", "birefringence": "of the electrons alone, at long wavelengths; in size"}, "caution": "Some of these results are doubtful; see the notes after them.", "values": {"static permittivity": 18.2, "electronic permittivity": 3.71, "refractive index": 1.93, "birefringence": 0.422}, "details": {"static permittivity": "a mean over directions, with 20.8 along a, 3.88 across it in the plane of a and b, and 30.1 normal to that of the calculated P2_1/c cell", "electronic permittivity": "a mean over directions, with 4.34 along a, 2.79 across it in the plane of a and b, and 3.99 normal to that of the calculated P2_1/c cell", "refractive index": "a mean over directions, with 2.08 along a, 1.67 across it in the plane of a and b, and 2 normal to that of the calculated P2_1/c cell"}, "vCPU_hours": 7.0, "longest_run": "RPBE DFPT Γ-point phonons with their ground state (68 atoms, 36 k-points): 20 min on 16 vCPUs (AMD EPYC)", "notes_on_the_results": {"notes": ["The lowest frequency is too near zero to tell whether the crystal would distort, since for such a vibration a real one under 20 cm⁻¹ can't be told from an imaginary one."]}}], "GGAs with dispersion forces": [{"method": "PBE+D3", "program": "dft", "structure_from": "PBE+D3", "calculation": "the dielectric response", "qualified_as": {"refractive index": "of the electrons alone, at long wavelengths", "birefringence": "of the electrons alone, at long wavelengths; in size"}, "caution": "Some of these results are doubtful; see the notes after them.", "values": {"static permittivity": 28.7, "electronic permittivity": 5.29, "refractive index": 2.3, "birefringence": 0.124}, "details": {"static permittivity": "a mean over directions, with 31.7 along a, 28.1 across it in the plane of a and b, and 26.2 normal to that of the calculated P2_1/c cell", "electronic permittivity": "a mean over directions, with 5.52 along a, 5 across it in the plane of a and b, and 5.36 normal to that of the calculated P2_1/c cell", "refractive index": "a mean over directions, with 2.35 along a, 2.24 across it in the plane of a and b, and 2.32 normal to that of the calculated P2_1/c cell"}, "vCPU_hours": 37, "longest_run": "PBE+D3 DFPT Γ-point phonons, permittivity and Born charges with their ground state (68 atoms, 20 k-points, 256-point k-mesh for the field's response in a reduced basis): 69 min on 32 vCPUs (AMD EPYC)"}, {"method": "revPBE+D3", "program": "dft", "structure_from": "revPBE+D3", "calculation": "the dielectric response", "qualified_as": {"refractive index": "of the electrons alone, at long wavelengths", "birefringence": "of the electrons alone, at long wavelengths; in size"}, "caution": "Some of these results are doubtful; see the notes after them.", "values": {"static permittivity": 28.3, "electronic permittivity": 5.27, "refractive index": 2.3, "birefringence": 0.129}, "details": {"static permittivity": "a mean over directions, with 31.7 along a, 27.5 across it in the plane of a and b, and 25.7 normal to that of the calculated P2_1/c cell", "electronic permittivity": "a mean over directions, with 5.51 along a, 4.96 across it in the plane of a and b, and 5.34 normal to that of the calculated P2_1/c cell", "refractive index": "a mean over directions, with 2.35 along a, 2.23 across it in the plane of a and b, and 2.31 normal to that of the calculated P2_1/c cell"}, "vCPU_hours": 2.5, "longest_run": "revPBE+D3 DFPT Γ-point phonons, permittivity and Born charges with their ground state (68 atoms, 20 k-points, further k-points of its own for the field's response): 9.2 min on 16 vCPUs (AMD EPYC)", "notes_on_the_results": {"notes": ["The k-mesh may be coarse for the vibrations. It wasn't refined further, since a small error in their forces would change the static permittivity by under 4%."]}}], "meta-GGAs": [{"method": "r²SCAN", "program": "dft", "structure_from": "r²SCAN", "calculation": "the dielectric response", "qualified_as": {"refractive index": "of the electrons alone, at long wavelengths", "birefringence": "of the electrons alone, at long wavelengths; in size"}, "values": {"static permittivity": 25.3, "electronic permittivity": 5.06, "refractive index": 2.25, "birefringence": 0.151}, "details": {"static permittivity": "a mean over directions, with 37.2 along a, 20.7 across it in the plane of a and b, and 18 normal to that of the calculated P2_1/c cell", "electronic permittivity": "a mean over directions, with 5.47 along a, 4.79 across it in the plane of a and b, and 4.91 normal to that of the calculated P2_1/c cell", "refractive index": "a mean over directions, with 2.34 along a, 2.19 across it in the plane of a and b, and 2.22 normal to that of the calculated P2_1/c cell"}, "vCPU_hours": 3.3, "longest_run": "r²SCAN DFPT Γ-point phonons, permittivity and Born charges with their ground state (68 atoms, 20 k-points, further k-points of its own for the field's response): 13 min on 16 vCPUs (AMD EPYC)"}, {"method": "r²SCAN", "program": "dft", "structure_from": "r²SCAN+rVV10", "calculation": "the dielectric response", "qualified_as": {"refractive index": "of the electrons alone, at long wavelengths", "birefringence": "of the electrons alone, at long wavelengths; in size"}, "values": {"electronic permittivity": 5.25, "refractive index": 2.29, "birefringence": 0.149}, "details": {"electronic permittivity": "a mean over directions, with 5.65 along a, 4.97 across it in the plane of a and b, and 5.12 normal to that of the calculated P2_1/c cell", "refractive index": "a mean over directions, with 2.38 along a, 2.23 across it in the plane of a and b, and 2.26 normal to that of the calculated P2_1/c cell"}, "vCPU_hours": 14, "longest_run": "r²SCAN+rVV10 finite-difference Γ-point phonons with their ground state (68 atoms, 20 k-points): 53 min on 16 vCPUs (Intel Xeon)", "time_is_shared_with": ["r²SCAN+rVV10"]}, {"method": "r²SCAN", "program": "dft", "structure_from": "r²SCAN+D4", "calculation": "the dielectric response", "qualified_as": {"refractive index": "of the electrons alone, at long wavelengths", "birefringence": "of the electrons alone, at long wavelengths; in size"}, "values": {"electronic permittivity": 5.15, "refractive index": 2.27, "birefringence": 0.15}, "details": {"electronic permittivity": "a mean over directions, with 5.56 along a, 4.88 across it in the plane of a and b, and 5.02 normal to that of the calculated P2_1/c cell", "refractive index": "a mean over directions, with 2.36 along a, 2.21 across it in the plane of a and b, and 2.24 normal to that of the calculated P2_1/c cell"}, "vCPU_hours": 9.4, "longest_run": "r²SCAN+D4 finite-difference Γ-point phonons with their ground state (68 atoms, 20 k-points): 34 min on 16 vCPUs (AMD EPYC)", "time_is_shared_with": ["r²SCAN+D4"]}, {"method": "r²SCAN+D3", "program": "dft", "structure_from": "r²SCAN+D3", "calculation": "the dielectric response", "qualified_as": {"refractive index": "of the electrons alone, at long wavelengths", "birefringence": "of the electrons alone, at long wavelengths; in size"}, "caution": "Some of these results are doubtful; see the notes after them.", "values": {"static permittivity": 25.5, "electronic permittivity": 5.17, "refractive index": 2.27, "birefringence": 0.151}, "details": {"static permittivity": "a mean over directions, with 36.8 along a, 21 across it in the plane of a and b, and 18.7 normal to that of the calculated P2_1/c cell", "electronic permittivity": "a mean over directions, with 5.58 along a, 4.89 across it in the plane of a and b, and 5.04 normal to that of the calculated P2_1/c cell", "refractive index": "a mean over directions, with 2.36 along a, 2.21 across it in the plane of a and b, and 2.25 normal to that of the calculated P2_1/c cell"}, "vCPU_hours": 76, "longest_run": "r²SCAN+D3 DFPT Γ-point phonons, permittivity and Born charges with their ground state (68 atoms, 20 k-points, 72-point k-mesh for the field's response in a reduced basis): 2.4 h on 32 vCPUs (AMD EPYC)"}, {"method": "r²SCAN+D4", "program": "dft", "structure_from": "r²SCAN+D4", "calculation": "the dielectric response", "values": {"static permittivity": 25.4}, "details": {"static permittivity": "a mean over directions, with 36.7 along a, 20.9 across it in the plane of a and b, and 18.7 normal to that of the calculated P2_1/c cell"}, "vCPU_hours": 9.4, "longest_run": "r²SCAN+D4 finite-difference Γ-point phonons with their ground state (68 atoms, 20 k-points): 34 min on 16 vCPUs (AMD EPYC)", "time_is_shared_with": ["r²SCAN"]}, {"method": "r²SCAN+rVV10", "program": "dft", "structure_from": "r²SCAN+rVV10", "calculation": "the dielectric response", "values": {"static permittivity": 25.7}, "details": {"static permittivity": "a mean over directions, with 36.6 along a, 21.3 across it in the plane of a and b, and 19.3 normal to that of the calculated P2_1/c cell"}, "vCPU_hours": 14, "longest_run": "r²SCAN+rVV10 finite-difference Γ-point phonons with their ground state (68 atoms, 20 k-points): 53 min on 16 vCPUs (Intel Xeon)", "time_is_shared_with": ["r²SCAN"]}], "functionals with a Hubbard U": [{"method": "PBE+U", "program": "dft", "structure_from": "PBE+U", "calculation": "the dielectric response", "qualified_as": {"refractive index": "of the electrons alone, at long wavelengths", "birefringence": "of the electrons alone, at long wavelengths; in size"}, "values": {"static permittivity": 26.0, "electronic permittivity": 5.18, "refractive index": 2.28, "birefringence": 0.163}, "details": {"static permittivity": "a mean over directions, with 36.7 along a, 21 across it in the plane of a and b, and 20.2 normal to that of the calculated P2_1/c cell", "electronic permittivity": "a mean over directions, with 5.61 along a, 4.87 across it in the plane of a and b, and 5.06 normal to that of the calculated P2_1/c cell", "refractive index": "a mean over directions, with 2.37 along a, 2.21 across it in the plane of a and b, and 2.25 normal to that of the calculated P2_1/c cell"}, "vCPU_hours": 72, "longest_run": "PBE+U DFPT Γ-point phonons, permittivity and Born charges with their ground state (68 atoms, 20 k-points, 72-point k-mesh for the field's response in a reduced basis): 2.2 h on 32 vCPUs (AMD EPYC)"}], "hybrid functionals": [{"method": "B3LYP", "program": "dft", "structure_from": "B3LYP", "calculation": "the dielectric response", "qualified_as": {"refractive index": "of the electrons alone, at long wavelengths", "birefringence": "of the electrons alone, at long wavelengths; in size"}, "caution": "Some of these results are doubtful; see the notes after them.", "values": {"static permittivity": 21.3, "electronic permittivity": 4.31, "refractive index": 2.08, "birefringence": 0.142}, "details": {"static permittivity": "a mean over directions, with 34.6 along a, 15.5 across it in the plane of a and b, and 14 normal to that of the calculated P2_1/c cell", "electronic permittivity": "a mean over directions, with 4.68 along a, 4.09 across it in the plane of a and b, and 4.14 normal to that of the calculated P2_1/c cell", "refractive index": "a mean over directions, with 2.16 along a, 2.02 across it in the plane of a and b, and 2.04 normal to that of the calculated P2_1/c cell"}, "vCPU_hours": 173, "longest_run": "B3LYP DFPT Γ-point phonons with their ground state (68 atoms, 4 k-points): 4.8 h on 32 vCPUs (AMD EPYC)"}, {"method": "HSE06", "program": "dft", "structure_from": "HSE06", "calculation": "the dielectric response", "qualified_as": {"refractive index": "of the electrons alone, at long wavelengths", "birefringence": "of the electrons alone, at long wavelengths; in size"}, "caution": "Some of these results are doubtful; see the notes after them.", "values": {"static permittivity": 21.2, "electronic permittivity": 4.4, "refractive index": 2.1, "birefringence": 0.132}, "details": {"static permittivity": "a mean over directions, with 33 along a, 16 across it in the plane of a and b, and 14.5 normal to that of the calculated P2_1/c cell", "electronic permittivity": "a mean over directions, with 4.75 along a, 4.2 across it in the plane of a and b, and 4.24 normal to that of the calculated P2_1/c cell", "refractive index": "a mean over directions, with 2.18 along a, 2.05 across it in the plane of a and b, and 2.06 normal to that of the calculated P2_1/c cell"}, "vCPU_hours": 72, "longest_run": "HSE06 DFPT permittivity and Born charges with their ground state (68 atoms, 4 k-points): 61 min on 32 vCPUs (Intel Xeon)"}, {"method": "HSE06+D3", "program": "dft", "structure_from": "HSE06+D3", "calculation": "the dielectric response", "qualified_as": {"refractive index": "of the electrons alone, at long wavelengths", "birefringence": "of the electrons alone, at long wavelengths; in size"}, "caution": "Some of these results are doubtful; see the notes after them.", "values": {"static permittivity": 23.7, "electronic permittivity": 4.7, "refractive index": 2.17, "birefringence": 0.128}, "details": {"static permittivity": "a mean over directions, with 35.4 along a, 19.1 across it in the plane of a and b, and 16.7 normal to that of the calculated P2_1/c cell", "electronic permittivity": "a mean over directions, with 5.03 along a, 4.48 across it in the plane of a and b, and 4.59 normal to that of the calculated P2_1/c cell", "refractive index": "a mean over directions, with 2.24 along a, 2.12 across it in the plane of a and b, and 2.14 normal to that of the calculated P2_1/c cell"}, "vCPU_hours": 210, "longest_run": "HSE06+D3 DFPT Γ-point phonons with their ground state (68 atoms, 6 k-points): 5.1 h on 32 vCPUs (AMD EPYC)"}, {"method": "HSEsol", "program": "dft", "structure_from": "HSEsol", "calculation": "the dielectric response", "qualified_as": {"refractive index": "of the electrons alone, at long wavelengths", "birefringence": "of the electrons alone, at long wavelengths; in size"}, "caution": "Some of these results are doubtful; see the notes after them.", "values": {"static permittivity": 23.5, "electronic permittivity": 4.75, "refractive index": 2.18, "birefringence": 0.124}, "details": {"static permittivity": "a mean over directions, with 34.4 along a, 19.6 across it in the plane of a and b, and 16.4 normal to that of the calculated P2_1/c cell", "electronic permittivity": "a mean over directions, with 5.09 along a, 4.55 across it in the plane of a and b, and 4.6 normal to that of the calculated P2_1/c cell", "refractive index": "a mean over directions, with 2.26 along a, 2.13 across it in the plane of a and b, and 2.15 normal to that of the calculated P2_1/c cell"}, "vCPU_hours": 247, "longest_run": "HSEsol DFPT Γ-point phonons with their ground state (68 atoms, 6 k-points): 5.6 h on 32 vCPUs (AMD EPYC)"}, {"method": "PBE0", "program": "dft", "structure_from": "PBE0", "calculation": "the dielectric response", "qualified_as": {"refractive index": "of the electrons alone, at long wavelengths", "birefringence": "of the electrons alone, at long wavelengths; in size"}, "caution": "Some of these results are doubtful; see the notes after them.", "values": {"static permittivity": 21.3, "electronic permittivity": 4.39, "refractive index": 2.09, "birefringence": 0.13}, "details": {"static permittivity": "a mean over directions, with 33.4 along a, 16.1 across it in the plane of a and b, and 14.4 normal to that of the calculated P2_1/c cell", "electronic permittivity": "a mean over directions, with 4.74 along a, 4.19 across it in the plane of a and b, and 4.23 normal to that of the calculated P2_1/c cell", "refractive index": "a mean over directions, with 2.18 along a, 2.05 across it in the plane of a and b, and 2.06 normal to that of the calculated P2_1/c cell"}, "vCPU_hours": 137, "longest_run": "PBE0 DFPT Γ-point phonons with their ground state (68 atoms, 4 k-points): 3.8 h on 32 vCPUs (AMD EPYC)"}, {"method": "r²SCAN with independent particles and HSE06's gap", "program": "dft", "structure_from": "r²SCAN", "calculation": "an absorption spectrum", "qualified_as": {"electronic permittivity": "a mean over directions"}, "values": {"electronic permittivity": 5.3}, "vCPU_hours": 7.4, "longest_run": "r²SCAN single point with independent-particle optics (68 atoms, 20 k-points, 264 empty bands): 22 min on 16 vCPUs (AMD EPYC)", "time_is_shared_with": ["r²SCAN with independent particles and HSE06's gap, at 589 nm", "r²SCAN with independent particles and HSE06's gap, at long wavelengths"]}, {"method": "r²SCAN with independent particles and HSE06's gap, at 589 nm", "program": "dft", "structure_from": "r²SCAN", "calculation": "an absorption spectrum", "qualified_as": {"refractive index": "a mean over directions", "birefringence": "in size"}, "values": {"refractive index": 2.4, "birefringence": 0.145}, "vCPU_hours": 7.4, "longest_run": "r²SCAN single point with independent-particle optics (68 atoms, 20 k-points, 264 empty bands): 22 min on 16 vCPUs (AMD EPYC)", "time_is_shared_with": ["r²SCAN with independent particles and HSE06's gap", "r²SCAN with independent particles and HSE06's gap, at long wavelengths"]}, {"method": "r²SCAN with independent particles and HSE06's gap, at long wavelengths", "program": "dft", "structure_from": "r²SCAN", "calculation": "an absorption spectrum", "qualified_as": {"refractive index": "a mean over directions", "birefringence": "in size"}, "values": {"refractive index": 2.3, "birefringence": 0.115}, "vCPU_hours": 7.4, "longest_run": "r²SCAN single point with independent-particle optics (68 atoms, 20 k-points, 264 empty bands): 22 min on 16 vCPUs (AMD EPYC)", "time_is_shared_with": ["r²SCAN with independent particles and HSE06's gap", "r²SCAN with independent particles and HSE06's gap, at 589 nm"]}, {"method": "r²SCAN0", "program": "dft", "structure_from": "r²SCAN0", "calculation": "the dielectric response", "qualified_as": {"refractive index": "of the electrons alone, at long wavelengths", "birefringence": "of the electrons alone, at long wavelengths; in size"}, "caution": "Some of these results are doubtful; see the notes after them.", "values": {"electronic permittivity": 4.38, "refractive index": 2.09, "birefringence": 0.121}, "details": {"electronic permittivity": "a mean over directions, with 4.71 along a, 4.2 across it in the plane of a and b, and 4.25 normal to that of the calculated P2_1/c cell", "refractive index": "a mean over directions, with 2.17 along a, 2.05 across it in the plane of a and b, and 2.06 normal to that of the calculated P2_1/c cell"}, "vCPU_hours": 339, "longest_run": "r²SCAN0 DFPT Γ-point phonons with their ground state, unfinished (68 atoms, 6 k-points): 10 h on 32 vCPUs (Intel Xeon)"}, {"method": "r²SCANh", "program": "dft", "structure_from": "r²SCANh", "calculation": "the dielectric response", "qualified_as": {"refractive index": "of the electrons alone, at long wavelengths", "birefringence": "of the electrons alone, at long wavelengths; in size"}, "caution": "Some of these results are doubtful; see the notes after them.", "values": {"static permittivity": 23.8, "electronic permittivity": 4.73, "refractive index": 2.18, "birefringence": 0.137}, "details": {"static permittivity": "a mean over directions, with 36.1 along a, 19 across it in the plane of a and b, and 16.4 normal to that of the calculated P2_1/c cell", "electronic permittivity": "a mean over directions, with 5.1 along a, 4.5 across it in the plane of a and b, and 4.59 normal to that of the calculated P2_1/c cell", "refractive index": "a mean over directions, with 2.26 along a, 2.12 across it in the plane of a and b, and 2.14 normal to that of the calculated P2_1/c cell"}, "vCPU_hours": 153, "longest_run": "r²SCANh DFPT Γ-point phonons with their ground state (68 atoms, 4 k-points): 4.0 h on 32 vCPUs (AMD EPYC)"}]}, "notes_on_the_results": {"notes_on_several_methods": [{"methods": ["BLYP", "PBE", "RPBE", "PBE+D3", "revPBE+D3"], "note": "Its relaxation moved far from the starting structure, so its bonding may differ from the real crystal's."}, {"methods": ["PBE+D3", "revPBE+D3", "r²SCAN+D3", "HSE06+D3"], "note": "D3's coefficients change steeply with this crystal's size, which may have given it a false cell, energy, modulus or magnetic order."}, {"methods": ["B3LYP", "HSE06", "HSE06+D3", "HSEsol", "PBE0", "r²SCAN0", "r²SCANh"], "note": "The field's k-mesh was a little too coarse. So the response is corrected by two thirds of the change that r²SCAN shows from that mesh to a converged one, since HSE06's electronic permittivity changed by about that share in our tests."}]}}